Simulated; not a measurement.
{"formula": "Ba4SbAsO", "space_group": "I4mm", "property": "phonon spectrum", "method": {"name": "harmonic phonons by finite displacements in r²SCAN+rVV10", "program": "The DFT code for the forces and phonopy 4.13 for the interpolation, with our own scripts for the force constants and sums", "known_error": "In our tests of r²SCAN on insulators without moments, the highest optical frequency at Γ, without any longitudinal shift, was typically 1.3% from the measured one (91 crystals) and the entropy at 298 K 1.2% (62), with nine in ten within about 6 and 4%, but one soft polar mode was 30% too low."}, "notes": ["The force constants are from frozen waves at 4 distinct wavevectors, on a superlattice that is at least 10 Å across.", "The LO–TO splitting is from Born charges and ε∞ found by perturbation theory with r²SCAN.", "The optical frequencies at Γ are without the shift of the longitudinal modes.", "The sums over the modes are given whether or not the crystal survives to each temperature, and leave out anharmonicity and thermal expansion.", "An instability between the calculated wavevectors could be missed, as could a weak one to a uniform strain.", "The Debye temperature is that of a Debye spectrum with the same mean frequency, and can lie far from the usual one, which rests on the sound waves.", "The dispersion's lines are in the reciprocal axes of the conventional cell, and run from Γ up to the wave that doubles the primitive cell. A point with * is interpolated, which is least sure for the lowest branches, and can make a real mode imaginary. At ζ = 0 the longitudinal modes have their shift for that direction.", "Wavevectors q are in the reciprocal axes of the conventional cell.", "The values leave out spin–orbit coupling.", "The remaining notes are on the crystal's structure and ground state.", "Without spin–orbit coupling, a narrow gap in r²SCAN+rVV10 of a compound of Sb, Te, Hg or Tl can be too wide as well as too narrow.", "With spin–orbit coupling a gap in r²SCAN+rVV10 is usually too narrow, so it needn't be nearer the real one than the gap without."], "structure": {"cell": {"a": 5.152, "c": 18.189}, "sites": [["Ba", "2a", 0, 0, 0], ["Ba", "2a", 0, 0, 0.3555], ["Ba", "4b", 0, 0.5, 0.163], ["Sb", "2a", 0, 0, 0.8051], ["As", "2a", 0, 0, 0.5342], ["O", "2a", 0, 0, 0.1422]], "relaxed_in": "r²SCAN+rVV10", "starting_structure": "a calculated one from the Open Quantum Materials Database"}, "values": {"has_imaginary_modes": false, "highest_frequency_cm-1": 368, "optical_frequencies_at_gamma_cm-1": [44, 44, 55, 56, 56, 78, 78, 80, 81, 81, 106, 107, 107, 121, 139, 239, 239, 258], "highest_longitudinal_frequency_at_gamma_cm-1": 288, "frequencies_at_zone_boundary_cm-1": {"q = (1/2, 1/2, 0)": [23, 33, 33, 59, 62, 67, 73, 76, 77, 81, 86, 88, 99, 100, 104, 120, 128, 173, 238, 366, 367], "q = (0, 0, 1)": [26, 26, 36, 36, 55, 57, 58, 58, 69, 76, 76, 81, 81, 101, 108, 108, 135, 155, 239, 239, 283], "q = (1/2, 0, 1/2)": [36, 43, 48, 56, 58, 59, 72, 80, 83, 90, 90, 97, 97, 104, 108, 111, 129, 149, 242, 253, 368]}, "dispersion_cm-1": {"(ζ, 0, 0)": {"ζ = 0": [0, 0, 0, 44, 49, 55, 56, 56, 78, 78, 80, 81, 104, 106, 107, 121, 126, 139, 239, 258, 281], "ζ = 1/4*": [31, 31, 40, 49, 56, 58, 60, 70, 77, 81, 85, 87, 104, 105, 114, 122, 134, 135, 246, 250, 327], "ζ = 1/2*": [35, 43, 48, 56, 59, 60, 73, 80, 80, 90, 90, 97, 97, 106, 107, 112, 128, 149, 242, 253, 368], "ζ = 3/4*": [28, 39, 44, 44, 60, 61, 64, 71, 76, 80, 84, 85, 97, 105, 106, 120, 133, 141, 246, 257, 317], "ζ = 1": [26, 26, 36, 36, 55, 57, 58, 58, 69, 76, 76, 81, 81, 101, 108, 108, 135, 155, 239, 239, 283]}, "(ζ, ζ, 0)": {"ζ = 0": [0, 0, 0, 44, 49, 55, 56, 56, 78, 78, 80, 81, 104, 106, 107, 121, 126, 139, 239, 258, 281], "ζ = 1/8*": [21, 22, 40, 43, 51, 53, 62, 63, 78, 81, 82, 83, 105, 108, 109, 124, 128, 136, 254, 259, 296], "ζ = 1/4*": [31, 34, 43, 50, 56, 62, 71, 71, 82, 85, 88, 89, 101, 103, 108, 121, 131, 148, 245, 305, 328], "ζ = 3/8*": [28, 32, 40, 59, 61, 64, 75, 75, 79, 81, 88, 93, 99, 99, 105, 119, 129, 166, 239, 349, 356], "ζ = 1/2": [23, 33, 33, 59, 62, 67, 73, 76, 77, 81, 86, 88, 99, 100, 104, 120, 128, 173, 238, 366, 367]}, "(0, 0, ζ)": {"ζ = 0": [0, 0, 0, 44, 44, 55, 56, 56, 78, 78, 81, 81, 81, 107, 107, 120, 124, 158, 239, 239, 288], "ζ = 1/4*": [9, 9, 17, 43, 43, 55, 57, 57, 78, 78, 81, 81, 81, 107, 107, 114, 128, 157, 239, 239, 287], "ζ = 1/2*": [17, 17, 33, 41, 41, 55, 57, 57, 77, 77, 80, 81, 81, 106, 108, 108, 132, 156, 239, 239, 286], "ζ = 3/4*": [23, 23, 38, 38, 48, 55, 58, 58, 75, 76, 76, 81, 81, 102, 108, 108, 134, 155, 239, 239, 284], "ζ = 1": [26, 26, 36, 36, 55, 57, 58, 58, 69, 76, 76, 81, 81, 101, 108, 108, 135, 155, 239, 239, 283]}}, "density_of_states": {"bin_width_cm-1": 20, "percent_of_modes": [0, 10, 14, 17, 20, 14, 7, 3, 1, 0, 0, 1, 5, 1, 1, 1, 1, 2, 2]}, "mean_frequency_cm-1": 111, "mean_frequency_by_element_cm-1": {"Ba": 78, "Sb": 83, "As": 102, "O": 282}, "debye_temperature_of_the_mean_frequency_K": 214, "widest_gap_cm-1": 65, "branch_groups": [{"branches": 18, "range_cm-1": [0, 173], "kinetic_energy_percent": {"Ba": 66, "Sb": 17, "As": 17}}, {"branches": 3, "range_cm-1": [238, 368], "kinetic_energy_percent": {"O": 95}}], "zero_point_energy_meV_per_atom": 20.7, "vibrational_free_energy_meV_per_atom": {"50 K": 19, "100 K": 11, "200 K": -20, "298 K": -63, "600 K": -237, "1000 K": -527}, "vibrational_entropy_J_per_K_mol_atoms": {"50 K": 9.7, "100 K": 21.6, "200 K": 36.7, "298 K": 46.1, "600 K": 63.2, "1000 K": 75.9}, "isochoric_heat_capacity_J_per_K_mol_atoms": {"50 K": 13.9, "100 K": 19.9, "200 K": 23.2, "298 K": 24.1, "600 K": 24.7, "1000 K": 24.9}, "isochoric_specific_heat_at_298_K_J_per_g_K": 0.221, "mean_on_site_force_constant_N_per_m": {"Ba": 62, "Sb": 54, "As": 50, "O": 79}, "rms_displacement_along_one_axis_at_298_K_Å": {"Ba": 0.134, "Sb": 0.111, "As": 0.116, "O": 0.112}, "rms_displacement_along_one_axis_at_0_K_Å": {"Ba": 0.045, "Sb": 0.043, "As": 0.049, "O": 0.065}, "rms_displacement_by_axis_at_298_K_Å": {"Ba": {"c": 0.133, "perpendicular to c": 0.135}, "Sb": {"c": 0.098, "perpendicular to c": 0.117}, "As": {"c": 0.104, "perpendicular to c": 0.122}, "O": {"c": 0.131, "perpendicular to c": 0.102}}}, "ground_state": {"method": "r²SCAN+rVV10", "program": "dft", "energy_above_hull_meV_per_atom": 0, "magnetic_order": "none"}, "notes_on_the_results": {"notes": ["The zone's boundary is listed only where a wave doubles the cell. The softest mode there has 97% of its kinetic energy on Ba. Ba moves furthest."]}, "run_times": {"this_property": ["r²SCAN+rVV10 single point (7 atoms, 144 k-points): 24 s on 4 vCPUs (AMD EPYC).", "r²SCAN+rVV10 single point, 39 runs: from 10 s (7 atoms, 144 k-points) to 20 s (14 atoms, 72 k-points) on 16 vCPUs (AMD EPYC), summing to 11 min.", "r²SCAN DFPT permittivity and Born charges with their ground state (7 atoms, 100 k-points, 600-point k-mesh for the density and further k-points of its own for the field's response): 65 s on 16 vCPUs (AMD EPYC).", "phonopy, phonon spectrum and thermal properties from given force constants (7 atoms): 2 s on 4 vCPUs (Intel Xeon).", "phonopy, phonon density of states from given force constants (7 atoms): 2 s on 4 vCPUs (Intel Xeon).", "phonopy, phonon dispersion from given force constants (7 atoms): 2 s on 4 vCPUs (Intel Xeon).", "Together these used 3.2 vCPU-hours."]}}